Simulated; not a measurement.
{"formula": "IrPtZn6", "space_group": "Fmmm", "property": "Mössbauer parameters", "of": {"nucleus": "193Ir"}, "method": {"name": "r²SCAN", "program": "dft", "known_error": "These runs use's own PAW data, which differ from the ground state's."}, "notes": ["Spin–orbit coupling is left out, which can move the gradients at and beside Ir and Pt. In our tests it moved some heavy elements' by next to nothing, and Bi's in Bi₂Se₃ by over half.", "Where the asymmetry is near 1, the signs and Vzz's axis say little."], "structure": {"cell": {"a": 5.723, "b": 7.388, "c": 10.62}, "sites": [["Ir", "4a", 0, 0, 0], ["Pt", "4b", 0, 0, 0.5], ["Zn", "8i", 0, 0, 0.2473], ["Zn", "16j", 0.25, 0.25, 0.1215]], "relaxed_in": "r²SCAN", "starting_structure": "a calculated one from the Alexandria database"}, "values": {"sites": {"Ir": {"isomer_shift_mm_per_s": -0.8, "quadrupole_splitting_mm_per_s": 2.31, "Vzz_1e21_V_per_m2": 13.5, "asymmetry": 0.84, "Vzz_axis": "along b"}}}, "ground_state": {"method": "r²SCAN", "program": "dft", "energy_above_hull_meV_per_atom": 103, "magnetic_order": "none"}, "notes_on_the_results": {"notes": ["The parameters are for atoms at rest. Velocities are for the γ ray of 73 keV. The splitting has the sign of eQVzz, for the ground level's tabulated quadrupole moment Q of +751 mb (Stone, IAEA, INDC(NDS)-0833, 2021).", "By Löwdin's projections in the DFT code, Ir's d orbitals hold 8.60 electrons, and dxy + dx²−y² − (dxz + dyz)/2 − dz² is −0.06, with z along the axis of Vzz. These counts move charge from anions to cations, so they compare only between sites with like neighbours, and to about 0.03 electron. A positive imbalance makes Vzz more positive, but uneven p orbitals, which aren't counted, often outweigh it.", "The isomer shift is against Ir metal, from the density at the nucleus by a straight line that is fitted to the measured shifts of 7 sites. So few sites make the known error itself unsure, and five of them are complex ions, which we calculated in salts of our own choice."]}, "run_times": {"this_property": ["r²SCAN single point with electric field gradients (8 atoms, 3,888 k-points): 2.5 min on 4 vCPUs (Intel Xeon).", "r²SCAN single point with electric field gradients on a coarser k-mesh as a check (8 atoms, 1,620 k-points): 66 s on 4 vCPUs (Intel Xeon).", "r²SCAN single point (8 atoms, 972 k-points): 46 s on 4 vCPUs (Intel Xeon).", "Together these used 18 vCPU-minutes."]}}